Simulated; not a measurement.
{"formula": "BiCo3O8", "space_group": "C2/m", "property": "magnetic ordering temperature, exchange couplings and magnons", "method": {"name": "r²SCAN+U (U = 2.3 eV on Co) fit to collinear orders' energies, with a classical Monte Carlo", "program": "The DFT code and UppASD 6.0.2", "known_error": "On oxides and fluorides with a U it was mostly too low, and came within a quarter of the measured ordering temperature for 7 of 9 in our first test but only 1 of 11 in a second, where it gave 0.1 to 2 times the measured one, and it was far too high for a ferromagnetic iodide."}, "notes": ["The couplings are from the energies of collinear orders, with the relaxed crystal held. 20 runs were made, in cells of up to 48 atoms. The k-meshes have 16 to 32 points.", "The magnons are from linear spin-wave theory without anisotropy.", "The Curie–Weiss temperature is much rougher than an ordering temperature, and can have the wrong sign where couplings compete.", "A coupling's neighbours are the number of such pairs that an atom of its first site has, on average.", "With the same couplings, quantum spins S would have mean-field and Curie–Weiss temperatures (S + 1)/S times as large as these classical ones.", "With a U the couplings and magnons may still be too strong. Classical spins order too low, which can hide that in the temperature.", "An element's sites are numbered as they come in the structure.", "The values leave out spin–orbit coupling.", "The remaining notes are on the crystal's structure and ground state.", "In our tests on oxides, the gap in r²SCAN with a U missed measured ones by 0.5 eV on average, and was about as often too wide as too narrow.", "r²SCAN+U can choose the wrong magnetic order, or give one to a crystal that really has none.", "With a U, an order of the d orbitals can distort a crystal far more than it really does."], "caution": "Some of these results are doubtful; see the notes after them.", "values": {"neel_temperature_K": 11, "mean_field_temperature_K": 18, "curie_weiss_temperature_K": -16, "model_keeps_the_order": true, "magnon_bandwidth_meV": 10, "fastest_magnon_speed_km_per_s": 5.8, "slowest_magnon_speed_km_per_s": 0.96, "mean_spins_with_what_they_induce_μB": {"Co2": 1.0}, "chief_couplings": [{"pair": "Co2–Co2", "distance_Å": 2.8, "neighbours": 2, "spins": "opposed", "J_meV": -0.53}, {"pair": "Co2–Co2", "distance_Å": 4.81, "neighbours": 2, "spins": "parallel", "J_meV": 0.26}, {"pair": "Co2–Co2", "distance_Å": 5.42, "neighbours": 2, "spins": "opposed", "J_meV": -0.07}, {"pair": "Co2–Co2", "distance_Å": 5.57, "neighbours": 2, "spins": "opposed", "J_meV": -1.41}, {"pair": "Co2–Co2", "distance_Å": 5.57, "neighbours": 2, "spins": "opposed", "J_meV": -0.16}, {"pair": "Co2–Co2", "distance_Å": 5.6, "neighbours": 2, "spins": "parallel", "J_meV": -0.03}, {"pair": "Co2–Co2", "distance_Å": 6.1, "neighbours": 2, "spins": "parallel", "J_meV": -0.06}, {"pair": "Co2–Co2", "distance_Å": 6.13, "neighbours": 2, "spins": "opposed", "J_meV": -0.03}, {"pair": "Co2–Co2", "distance_Å": 7.38, "neighbours": 4, "spins": "parallel", "J_meV": -0.03}]}, "structure": {"cell": {"a": 9.623, "b": 5.602, "c": 6.133, "beta": 122.1}, "sites": [["Bi", "2a", 0, 0, 0], ["Co", "2c", 0, 0, 0.5], ["Co", "4f", 0.25, 0.25, 0.5], ["O", "4i", 0.2338, 0, 0.684], ["O", "4i", 0.2571, 0, 0.2944], ["O", "8j", 0.0216, 0.2352, 0.2955]], "relaxed_in": "r²SCAN+U (U = 2.3 eV on Co)", "starting_structure": "a calculated one from the Materials Project"}, "ground_state": {"method": "r²SCAN+U", "program": "dft", "energy_above_hull_meV_per_atom": 196, "magnetic_order": "antiferromagnetic"}, "notes_on_the_results": {"notes": ["They are fitted to E = −Σ J e·e over pairs of unit vectors, so a positive J favours parallel spins. There are 11 couplings, out to 7.4 Å, which take in those of longer bonds. Of the couplings, 2 are too small to tell from none, and taken as none. The fit misses the energies by 0.02 meV per spin, where those energies span 4.4 meV per spin. With only 7 of the couplings it misses by 0.07, so the others may be standing in for something else, and the results are rough.", "All of one atom's couplings add up to: Co2 +4.64 meV. In such a sum each counts as positive where it favours this order. In the model, parallel spins lie 4.4 meV per spin above this order, with the structure held.", "In the model this order is stable against every small turn, so no spiral, canting or other order lies lower.", "The remaining notes are on the crystal's structure and ground state.", "The crystal's relaxation began in space group R-3m with 12 atoms in the primitive cell, and didn't keep that symmetry.", "Another structure of this formula, one from the Materials Project in space group P4_32_12, lies 14 meV per atom below the crystal."]}, "run_times": {"this_property": ["r²SCAN+U single point, 3 runs (24 atoms, 32 k-points, spin-polarised): 32 to 78 s each on 4 vCPUs (Intel Xeon), summing to 2.5 min.", "r²SCAN+U single point, 17 runs (spin-polarised): from 18 s to 1.9 min (both of those: 48 atoms, 16 k-points) on 16 vCPUs, summing to 14 min.", "UppASD, classical Heisenberg Monte Carlo temperature scan with the model's ground state and spin waves (4 spins and 40 couplings per cell, supercells of some thousands of spins): 21 s on 16 vCPUs (AMD EPYC).", "Together these used 4.1 vCPU-hours."]}}